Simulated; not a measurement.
{"formula": "Y3RhAu", "space_group": "P2_1/c", "property": "electric field gradients and quadrupole couplings", "method": {"name": "r²SCAN", "program": "dft", "known_error": "These runs use's own PAW data, which differ from the ground state's."}, "notes": ["The gradients are for atoms at rest. Vzz is the tensor's principal value of largest size. A coupling is the size of eQVzz/h, for the isotope's tabulated quadrupole moment Q (Stone, IAEA, INDC(NDS)-0833, 2021). A site's number counts its element's sites in the structure's order.", "Spin–orbit coupling is left out, which can move the gradients at and beside Au. In our tests it moved some heavy elements' by next to nothing, and Bi's in Bi₂Se₃ by over half."], "caution": "Some of these results are doubtful; see the notes after them.", "values": {"sites": {"Y1": {"Vzz_1e21_V_per_m2": 4.54, "asymmetry": 0.3}, "Y2": {"Vzz_1e21_V_per_m2": 4.73, "asymmetry": 0.3}, "Y3": {"Vzz_1e21_V_per_m2": -4.17, "asymmetry": 0.63}, "Rh": {"Vzz_1e21_V_per_m2": 7.37, "asymmetry": 0.68}, "Au": {"Vzz_1e21_V_per_m2": 20.4, "asymmetry": 0.56, "Vzz_axis": "at 39° to its shortest bond (to Y)", "isotope": "197Au", "quadrupole_coupling_size_MHz": 270, "highest_NQR_line_MHz": 142}}}, "structure": {"cell": {"a": 8.781, "b": 7.23, "c": 8.227, "beta": 104.59}, "sites": [["Y", "4e", 0.0445, 0.006, 0.2157], ["Y", "4e", 0.277, 0.6495, 0.1018], ["Y", "4e", 0.3467, 0.1824, 0.989], ["Rh", "4e", 0.0606, 0.1875, 0.519], ["Au", "4e", 0.4138, 0.5402, 0.8127]], "relaxed_in": "r²SCAN", "starting_structure": "a calculated one from the Alexandria database"}, "ground_state": {"method": "r²SCAN", "program": "dft", "energy_above_hull_meV_per_atom": 32, "magnetic_order": "none"}, "notes_on_the_results": {"notes": ["By Löwdin's projections in the DFT code, Au's d orbitals hold 9.57 electrons, and dxy + dx²−y² − (dxz + dyz)/2 − dz² is 0.00, with z along the axis of Vzz. These counts move charge from anions to cations, so they compare only between sites with like neighbours, and to about 0.03 electron. A positive imbalance makes Vzz more positive, but uneven p orbitals, which aren't counted, often outweigh it.", "The gradient at Au is less sure than the known error says. Those of linear gold(I) were 11 to 38% too small, and those of square-planar gold(III) up to 1.9 mm/s off, most of all where the measured one is near zero.", "At Y1, Y2, Y3 and Rh, a coarser mesh of k-points may change the gradient by up to a quarter, or by 0.04 × 10²¹ V/m² where it is small."]}, "run_times": {"this_property": ["r²SCAN single point with electric field gradients (20 atoms, 420 k-points): 2.1 min on 16 vCPUs (Intel Xeon).", "r²SCAN single point with electric field gradients on a coarser k-mesh as a check (20 atoms, 200 k-points): 2.4 min on 4 vCPUs (Intel Xeon).", "r²SCAN single point (20 atoms, 200 k-points): 52 s on 16 vCPUs (Intel Xeon).", "Together these used 58 vCPU-minutes."]}}